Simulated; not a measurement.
{"formula": "Sr3SnAs4", "space_group": "Pnma", "property": "point defect", "of": {"defect": "P on As's site", "site": ["As", "4c", 0.1849, 0.25, 0.7879]}, "method": {"name": "r²SCAN+rVV10 supercell at one k-point, searched from several starting structures in PBEsol, corrected for its size, and set against HSE06's band edges", "program": "VASP 6.6.1, with our DFT code for the band edges and the permittivity, and pydefect 0.10.1 for the correction"}, "notes": ["Charges from +2 to −2 were calculated, in a supercell of 64 atoms whose images lie 13.1 Å apart. There, at one mean-value k-point, away from Γ, VASP relaxed 18 defect structures with PBEsol, and then, with r²SCAN+rVV10, the best at each charge that the defect held. A relaxation stops, often at its first step in the second functional, once it is predicted to gain under 4 meV more in the first or 8 meV in the second, and that gain is counted. One that runs out of steps may have up to 50 meV left. The size correction (after Kumagai and Oba) uses a static permittivity of 19 to 29 by axis. Of three sites it is on the one that is lowest at a charge of 0, by 0.15 and 0.23 eV in PBEsol. Its other charges were started only there, and on another site its levels may differ.", "An electron that might trap itself beside it wasn't sought. Only the nearest neighbours are listed, so longer bonds may be left out."], "caution": "Some of these results are doubtful; see the notes after them.", "values": {"host_band_gap_eV": 1.15, "stable_charges": [0], "transition_levels": [], "formation_energy_with_fermi_level_at_valence_band_top_eV": {"0": 0.03}, "formation_energy_with_fermi_level_in_mid_gap_eV": 0.03, "growth_for_these_energies": {"favours_the_defect": "most", "chemical_potentials_from_elements_at_0_K_eV": {"P": -0.23, "As": -0.16}, "in_equilibrium_with": ["the phases into which the crystal would decompose, in its place", "solid SrAs₃ from the Materials Project", "solid SrP₃ from the Materials Project"]}}, "structure": {"cell": {"a": 8.546, "b": 10.811, "c": 9.982}, "sites": [["Sr", "4c", 0.156, 0.25, 0.0903], ["Sr", "8d", 0.0514, 0.5536, 0.3102], ["Sn", "4c", 0.265, 0.25, 0.5425], ["As", "4c", 0.0205, 0.25, 0.3897], ["As", "4c", 0.1849, 0.25, 0.7879], ["As", "8d", 0.1304, 0.5327, 0.9603]], "relaxed_in": "r²SCAN+rVV10", "starting_structure": "a calculated one from the Alexandria database"}, "ground_state": {"method": "r²SCAN+rVV10", "program": "our DFT code", "energy_above_hull_meV_per_atom": 83, "magnetic_order": "none"}, "notes_on_the_results": {"notes": ["Aligned by the mean electrostatic potential, HSE06's valence-band top lies 0.16 eV below r²SCAN+rVV10's, and its conduction-band bottom 0.10 eV above r²SCAN+rVV10's, whose gap is 0.89 eV with the supercell's settings. These values leave out spin–orbit coupling, which hardly changes the ground state's gap. Unless it is said below, a deep level stays put while those edges move, so its depth changes by that edge's shift.", "The defect is neutral at every Fermi level, with no level in the gap. No positive state was found to be stable in the gap (though the crossing (+2/0) lies only 0.34 eV inside the valence band).", "At a charge of 0, it has 1 Sn at 2.46 Å and 3 Sr at 3.00 to 3.06 Å, where As had 1 Sn at 2.54 Å and 3 Sr at 3.03 to 3.09 Å.", "At a charge of +2 it or the atoms near it can rearrange, but the best such structure that was found misses being stable by 0.69 eV where it comes nearest: it has 1 As at 2.51 Å, 1 Sn at 2.57 Å and 3 Sr at 3.03 to 3.20 Å, where As had 1 Sn at 2.54 Å and 3 Sr at 3.03 to 3.09 Å, and lies 0.3 Å off the site, and 2 As atoms have moved 0.6 to 0.7 Å off their sites.", "These energies put the crystal 83 meV per atom above its competing phases of other formulas, so it is taken as level with them, which narrows the chemical potentials' range or fixes them.", "These numbers aren't settled, and are only for information. With the Fermi level at the valence-band top, the formation energy came out at 0.71 eV at a charge of +2.", "No growth is in equilibrium with so unstable a crystal. Its own atoms' chemical potentials are on average 0.08 eV higher than those that are used, and one element's may be many times that, which would shift the formation energies, but not the levels.", "The remaining notes are on the crystal's structure and ground state.", "At its size, the gap in r²SCAN+rVV10 is typically 20 to 40% too narrow, by our tests, and can be under half the real one."], "on_the_method": {"known_error": "This sort of defect wasn't checked systematically, but donors' levels deeper than 0.1 eV were 0.4 eV from measured ones on average, and anion vacancies' 0.6 eV; formation energies were 0.5 eV off for Schottky and Frenkel pairs, nearly all in halides, and a like calculation of neutral oxygen vacancies was 0.8 eV off."}}, "run_times": {"this_property": ["Our DFT code, r²SCAN single point, 2 runs (32 atoms): 9 s (54 k-points) and 12 s (3×3×3 k-mesh) on 16 vCPUs (AMD EPYC).", "Our DFT code, r²SCAN single point with band energies, 4 runs (32 atoms, 36 k-points): from 17 s (bands at 4 k-points) to 43 s (bands at 22 k-points) on 16 vCPUs, summing to 2.0 min.", "Our DFT code, HSE06 single point with band energies (32 atoms, 8 k-points, bands at 5 k-points): 3.9 min on 32 vCPUs (AMD EPYC).", "Our DFT code, r²SCAN DFPT Γ-point phonons, permittivity and Born charges with their ground state (32 atoms, 36 k-points, 288-point k-mesh for the density and further k-points of its own for the field's response): 19 min on 32 vCPUs (Intel Xeon).", "pydefect, finite-size charge corrections, 14 runs: 1 to 3 s each on 4 vCPUs, summing to 27 s.", "Its runs, timed or not, include those on the perfect crystal, and any on an element, but not those behind its hull of competing phases."]}}